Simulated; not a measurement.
{"formula": "ScBr2Cl", "space_group": "C2/m", "property": "spin–orbit splittings at the band edges", "method": {"name": "r²SCAN with spin–orbit coupling", "program": "dft", "known_error": "In our tests on 11 semiconductors with no atom heavier than tellurium, r²SCAN's split-off energies were typically 5% under the measured ones (in Carrier and Wei, arXiv:cond-mat/0403409), while its gaps are usually too narrow, and its spin splittings have had only one test against measurement (Sakano et al., arXiv:1205.3005)."}, "notes": ["The bands, and so the gap, were made self-consistent with spin–orbit coupling, with no atom moved.", "The crystal has an inversion, which with time reversal keeps every level twofold, so no band's spins are split.", "Coordinates of k are in the reciprocal axes of the conventional cell.", "The remaining notes are on the crystal's structure and ground state.", "The gap of a halide in r²SCAN+rVV10 is typically 25 to 35% too narrow, by our tests."], "structure": {"cell": {"a": 6.648, "b": 11.205, "c": 6.599, "beta": 109.04}, "sites": [["Sc", "4g", 0, 0.1641, 0], ["Br", "8j", 0.2464, 0.1732, 0.7567], ["Cl", "4i", 0.2103, 0, 0.2276]], "relaxed_in": "r²SCAN+rVV10", "starting_structure": "a calculated one, made by putting other elements into a structure from the Materials Project or the Crystallography Open Database and relaxing it with the learned potential PET-OMat"}, "values": {"r²SCAN_gap_without_the_coupling_eV": 3.21, "r²SCAN_gap_with_the_coupling_eV": 3.17, "valence_top_at": "zone-boundary point k = (0, 1, 0)", "conduction_bottom_at": "zone-boundary point k = (0, 1, 0)", "valence_spin_splitting_meV": 0, "valence_spin_splitting_coefficient_α_eV_Å": 0, "conduction_spin_splitting_meV": 0, "conduction_spin_splitting_coefficient_α_eV_Å": 0}, "ground_state": {"method": "r²SCAN+rVV10", "program": "dft", "energy_above_hull_meV_per_atom": 6, "magnetic_order": "none"}, "notes_on_the_results": {"notes": ["Without the coupling, neither edge is a threefold level that lies clear of the other bands, so no split-off energy is given."]}, "run_times": {"this_property": ["r²SCAN single point, 2 runs (8 atoms): 7 s (36 k-points) and 15 s (192 k-points) on 4 vCPUs (Intel Xeon).", "r²SCAN single point with band energies, 2 runs (8 atoms, 36 k-points): 11 s (bands at 5 k-points) and 14 s (bands at 75 k-points) on 4 vCPUs (Intel Xeon).", "r²SCAN+SOC single point with band energies (8 atoms, 36 k-points, with a search for the band edges over many further k-points): 7 s on 16 vCPUs (AMD EPYC).", "Together these used 5.0 vCPU-minutes."]}}